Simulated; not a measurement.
{"formula": "V4SiSe4S4", "space_group": "F-43m", "property": "refractive index and optical absorption", "method": {"name": "r²SCAN by independent particles, moved to HSE06's gap, without excitons, local fields, phonons or spin–orbit coupling", "program": "dft", "known_error": "We have no test on magnets, and in our tests on 54 other crystals with direct gaps over 1.2 eV, it missed the refractive index measured below the gap by 3% on average."}, "notes": ["HSE06 can open a false gap in a magnetic chalcogenide, pnictide or intermetallic compound of V, Cr, Fe, Co or Ni that is really a metal, or make a real gap far too wide: in one of our tests three times the measured one.", "The onsets share the error of HSE06's gap. In our tests on 44 magnetic insulators of 3d metals, HSE06 missed the measured gap, mostly an edge of absorption, by 0.7 eV on average, and was usually too wide.", "The remaining notes are on the crystal's structure and ground state.", "r²SCAN can choose the wrong magnetic order, or give one to a crystal that really has none."], "caution": "Some of these results are doubtful; see the notes after them.", "values": {"refractive_index_at_long_wavelengths": 3.16, "electronic_permittivity": 10.0, "refractive_index_at_589_nm": 2.7, "abbe_number": null, "onset_of_direct_absorption_at_1_per_μm_eV": 1.53, "onset_above_band_gap_eV": 0.11, "onset_of_direct_absorption_at_10_per_μm_eV": 1.69, "direct_absorption_at_589_nm_per_μm": 14, "efficiency_of_an_ideal_solar_cell_0.5_μm_thick_by_direct_absorption_percent": 29.1}, "structure": {"cell": {"a": 10.074}, "sites": [["V", "16e", 0.3971, 0.3971, 0.3971], ["Si", "4a", 0, 0, 0], ["Se", "16e", 0.1323, 0.1323, 0.1323], ["S", "16e", 0.6234, 0.6234, 0.6234]], "relaxed_in": "r²SCAN", "starting_structure": "a calculated one, made by putting other elements into a structure from the Materials Project or the Crystallography Open Database and relaxing it with the learned potential PET-OMat"}, "ground_state": {"method": "r²SCAN", "program": "dft", "energy_above_hull_meV_per_atom": 25, "magnetic_order": "antiferromagnetic", "kind_of_order_is_decided_in_this_method": false}, "notes_on_the_results": {"notes": ["Every transition is moved up by 1.05 eV, which makes the least direct gap 1.48 eV, as in HSE06. The band gap in HSE06 is 1.42 eV, and without phonons nothing is absorbed between the two.", "The transition across r²SCAN's least direct gap is forbidden or nearly so: its Kane energy 2|p|²/m is under 0.01 eV. The first transition at that point whose mean Kane energy is 1 eV or more lies 2.45 eV higher.", "The polarisations' onsets lie close together: their spread, from where one reaches 1 per μm to where all do, is 0.04 eV.", "Up to 8 eV, the mean ε₂, smoothed, has peaks of 8.1 at 1.9 eV, 10 at 3.1 eV, 9.6 at 4.2 eV and 11 at 5.2 eV.", "Light of 589 nm lies above the direct gap, so the index there is the real part of a complex one, which we haven't tested and which can change fast with the wavelength. The mean index rises by 0.0375 from 656 to 486 nm, for an Abbe number of 45.4, which doesn't count, since the crystal absorbs at or near those wavelengths.", "Sunlight (AM1.5G) offers 32.1 mA/cm² above the band gap of 1.42 eV, of which a film 500 nm thick on a mirror, with no reflection at its front, absorbs 28.2 by direct transitions. With only the radiative loss of a perfect absorber with that gap, a film's efficiency would be 29.1%. That is as uncertain as the absorption near the edge.", "The shift exceeds the gap that it corrects, so the strength of the absorption near the edge is uncertain. Where that absorption is strong, the index is uncertain too, even at long wavelengths. In a magnet one shift for all transitions is crude, and those within an ion's own shell, which colour many such crystals, are missing. Its magnetic order, with its orbitals, has less symmetry than the given structure, and so adds to any difference between polarisations. Domains, or warmth, would average that part out.", "The order of its spins splits polarisations that the given structure makes alike, so the spread of the onsets is unsure, and the birefringence may owe something to that order.", "The remaining notes are on the crystal's structure and ground state.", "The magnetic order is undecided, since the states that were compared may fill their orbitals differently.", "In its magnetic order, a distortion strains the crystal by up to 0.9% and shifts atoms by up to 0.02 Å, which is averaged out in the structure that is given.", "Calculated moments can open a gap as narrow as this crystal's in one that is really a metal, as r²SCAN's do in TaSe₂, though a real gap may also be wider."]}, "run_times": {"this_property": ["HSE06 single point with band energies (26 atoms, 18 k-points, bands at 6 k-points, spin-polarised): 3.5 min on 16 vCPUs (Intel Xeon).", "PBEsol+U single point, 3 runs (26 atoms, 4 k-points, spin-polarised): 13 to 72 s each on 4 vCPUs, summing to 1.9 min.", "PBEsol+U search for the lowest filling of the orbitals (26 atoms, 4 k-points, spin-polarised, light settings): 5.5 min on 4 vCPUs (Intel Xeon 6975P-C).", "PBEsol+U single point (26 atoms, 4 k-points, spin-polarised): 19 s on 4 vCPUs (Intel Xeon 6975P-C).", "HSE06 single point with band energies (26 atoms, 18 k-points, bands at 6 k-points, spin-polarised): 12 min on 32 vCPUs (AMD EPYC).", "r²SCAN single point with independent-particle optics, 2 runs (26 atoms, 72 k-points, spin-polarised): 99 s (1 k-point for the optics, 72 empty bands) and 29 min (139 empty bands) on 16 vCPUs (AMD EPYC).", "Together these used 16 vCPU-hours."]}}